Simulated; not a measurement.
{"formula": "BaSnO2", "space_group": "P2_1/c", "property": "lattice thermal conductivity", "of": {"temperature_K": 600}, "method": {"name": "the phonons' Boltzmann equation with three-phonon, four-phonon and isotope scattering, and wave-like tunnelling between branches, on forces from r²SCAN", "program": "The DFT code, phono3py 4.13 and FourPhonon 1.3, with our own scripts for the force constants", "known_error": "In our tests near 300 K, some in PBEsol, crystals that were too anharmonic for this method or had imaginary modes came out at 0.3 to 4 times the measured value."}, "notes": ["The crystal is taken as perfectly ordered, and any mixing of its elements on one kind of site, as in a solid solution, would usually lower the conductivity, and greatly if their masses differ widely.", "Wavevectors q are in the reciprocal axes of the conventional cell.", "The values leave out spin–orbit coupling.", "The remaining notes are on the crystal's structure and ground state.", "The gap in r²SCAN is typically 20 to 30% too narrow, by our tests."], "caution": "Some of these results are doubtful; see the notes after them.", "structure": {"cell": {"a": 5.268, "b": 11.015, "c": 5.464, "beta": 92.37}, "sites": [["Ba", "4e", 0.0149, 0.1263, 0.2418], ["Sn", "4e", 0.4893, 0.6285, 0.7556], ["O", "4e", 0.1221, 0.1288, 0.7329], ["O", "4e", 0.448, 0.6979, 0.1063]], "relaxed_in": "r²SCAN", "starting_structure": "a calculated one from the Open Quantum Materials Database"}, "values": {"conductivity_W_per_m_K": null}, "ground_state": {"method": "r²SCAN", "program": "dft", "energy_above_hull_meV_per_atom": 89, "magnetic_order": "none"}, "notes_on_the_results": {"notes": ["The conductivity isn't settled, since at 600 K the calculated widths of its phonons are on average 15.5% of their frequencies, counting none as over 100%, and we trust this perturbation theory only up to 8%. The fitted force constants give no imaginary phonon.", "The solution itself came to 0.86 W/(m K), as a mean over directions. That and the figures below may be far off, and count as no values. In our tests, crystals that were too anharmonic mostly came out at 0.4 to 0.9 times their measured conductivities, but CuI at 4 times. The force constants were fitted to the forces in 86 randomly displaced supercells, with Born charges found by perturbation theory with r²SCAN.", "By direction, the solution came to 0.81 W/(m K) along a, 0.87 along b and 0.91 along c, and its principal values are 0.78, 0.87 and 0.94. The lowest lies 25° from the normal to b and c.", "The heat capacity is 2.02 MJ/(m³ K). In displacements as large as classical thermal motion's, the cubic forces are 30% of the harmonic ones. The strongest bonds set that figure, which says little of a loosely held atom. Over all the modes, most of which carry little heat, the phonons' widths are on average 15.5% of their frequencies. Four-phonon collisions make 23% of the scattering of those that carry the heat.", "Half of the heat is carried by phonons below 36 cm⁻¹, and nine tenths below 463, in a spectrum that reaches 619 and whose widest gap runs from 403 to 448. Half is carried by free paths of over 6.2 nm, in modes that hold 0.81% of the heat capacity. Half is carried by phonons that are faster than 2.0 km/s, and half by those that live longer than 2.8 ps. These medians follow whichever modes still carry the heat, so more scattering can raise them.", "By frequency, in steps of 100 cm⁻¹ from zero, the shares of the heat are 76, 5, 3, 6, 4 and 6%, with 1% above 600. By branch, counted from the lowest at each wavevector, the first 6 carry 15, 30, 15, 4, 4 and 1%, and the other 42 together 31%.", "These are the 8 modes with the largest shares of the heat on this mesh of 495 wavevectors, each with its number of equivalent wavevectors, its frequency, speed and lifetime, and their joint share: branch 2 at q = (0, 1/5, 0), ×2, 14 cm⁻¹, 2.3 km/s, 59 ps, 6.0%; branch 2 at q = (0, 0, 1/9), ×2, 15 cm⁻¹, 2.1 km/s, 43 ps, 4.3%; branch 2 at q = (1/11, 1/5, 0), ×4, 18 cm⁻¹, 2.2 km/s, 19 ps, 2.9%; branch 3 at q = (1/11, 0, 0), ×2, 22 cm⁻¹, 3.8 km/s, 9.0 ps, 2.2%; branch 3 at q = (0, 1/5, 0), ×2, 22 cm⁻¹, 3.4 km/s, 8.1 ps, 1.8%; branch 1 at q = (1/11, 0, 0), ×2, 12 cm⁻¹, 2.0 km/s, 23 ps, 1.6%; branch 3 at q = (0, 1/5, 1/9), ×4, 34 cm⁻¹, 3.5 km/s, 4.0 ps, 1.6%; branch 3 at q = (1/11, 1/5, 0), ×4, 30 cm⁻¹, 3.4 km/s, 4.4 ps, 1.6%. The modes nearest Γ also stand for the longer waves that the mesh misses, so their shares, and those of the lowest frequencies, depend on the mesh. The four-phonon rates are sampled at random, so the lifetime and share of a mode that is scattered mostly that way can be far off.", "It would be 20% higher without four-phonon scattering, the same with one isotope of each element, and the same by relaxation times, which treat every collision as resisting the flow. Tunnelling between modes gives 41% of it, or 0.35 W/(m K), which is left out of the shares of the heat above. Our own correction for the longest sound waves, which phono3py's mesh samples poorly, gives 9% of the conductivity. In grains of 100 nm, whose walls scatter every phonon, it is 0.78 W/(m K), or 91% as much. Of the heat in those grains, tunnelling aside, half is carried below 43 cm⁻¹ and nine tenths below 476, and the lowest three branches carry 53%. With the bulk crystal's tunnelling, the conductivity within such a grain is 0.76 W/(m K) along a, 0.76 along b and 0.84 along c. Tunnelling isn't calculated again for the mean values without four-phonon scattering, with one isotope of each element and in grains, but is held at 0.35 W/(m K).", "By the fitted force constants, the lowest optical mode at Γ is 47 cm⁻¹, moving the atoms mostly along a, with 59% of its kinetic energy on Ba and 34% on Sn; and the lowest mode of the waves that double the cell, at q = (0, 1/2, 0), is 30 cm⁻¹, moving the atoms mostly along a, with 49% of its kinetic energy on Ba, 40% on Sn and 10% on O. Under 40 cm⁻¹ the fit can be off by tens of cm⁻¹, and can hide a weak instability.", "At 600 K its phonons are strongly damped. Heat then also shifts their frequencies, which is left out, and can change the value by a third or more.", "A separate calculation of its harmonic spectrum, by frozen waves, found no imaginary mode at its own wavevectors."]}, "run_times": {"this_property": ["Drawing of randomly displaced supercells: 1 s on 4 vCPUs (AMD EPYC).", "r²SCAN single point, 90 runs: from 10 s (48 atoms, 8 k-points) to 48 s (80 atoms, 2×2×2 k-mesh) on 16 vCPUs (AMD EPYC), summing to 35 min.", "r²SCAN DFPT permittivity and Born charges with their ground state (16 atoms, 48 k-points, further k-points of its own for the field's response): 31 s on 16 vCPUs (AMD EPYC).", "phono3py and FourPhonon, phonon Boltzmann transport with three-phonon scattering and randomly sampled four-phonon processes, after a fit of force constants to given forces (16 atoms, 495 three-phonon q-points): 6.2 min on 16 vCPUs (Intel Xeon).", "Together these used 11 vCPU-hours."]}}